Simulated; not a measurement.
{"formula": "LaPtCuSn2", "space_group": "P2_1/m", "property": "orbital make-up of the electronic states", "method": {"name": "r²SCAN, with Löwdin's projections of the states", "program": "our DFT code", "known_error": "In our tests on 61 crystals, our DFT code and VASP agreed within 0.05 eV on a centre and 1 point on a share nine times in ten, but another choice of orbitals often changes a share by 10 to 60% of itself, and typically moves a centre by 0.1 eV, or by 0.3 for an early metal's d and 0.7 for a metal's p."}, "notes": ["Our DFT code projects the states on free atoms' orbitals, made orthogonal by Löwdin's method, and our own script averages over energy, so counts and shares are approximate.", "A shell's centre is the mean energy of the middle 80% of its filled states, over all its element's atoms, and its marks are the means around their 10% and 90% points. Its count includes its share of the bonds, so a formally empty shell has one too.", "Energies are from the Fermi level, and states are counted down to −12 eV, or −17 for La 5d, Sn 5s and Sn 5p. A shell may have gaps between its marks, so its centre is a mean and needn't be a level. Weight in a distant band can pull a mark far out, and the centre too.", "Densities of states are of both spins, and are converged to about 5%, except beside narrow peaks and in dips. Those at the Fermi level are averaged over about 0.1 eV, so beside a steep edge they take in its tail.", "The rest of the states lies in shells that aren't named, such as most elements' outer s, or in no orbital, as between the atoms. Most metals' empty p shells aren't projected on, so their neighbours' counts and shares take in part of that weight.", "The d shell of La is wide enough to take in part of the neighbours' states, so its weight in the filled states and at the Fermi level can be too high.", "The f shell of La is empty in the free atom, so its count is mixed in from other states, and its weight in the filled states and at the Fermi level depends much on the projection.", "These states are calculated without spin–orbit coupling, which would split Pt 5d and Sn 5p."], "values": {"filled_shells": {"La 5d": {"electrons_per_atom": 2.1, "centre_eV": -2.36, "lower_mark_eV": -6.9, "upper_mark_eV": -0.4}, "La 4f": {"electrons_per_atom": 0.2, "centre_eV": -1.66, "lower_mark_eV": -4.7, "upper_mark_eV": -0.2}, "Pt 5d": {"electrons_per_atom": 9.0, "centre_eV": -3.76, "lower_mark_eV": -5.3, "upper_mark_eV": -2.1}, "Cu 3d": {"electrons_per_atom": 9.7, "centre_eV": -3.19, "lower_mark_eV": -3.9, "upper_mark_eV": -2.4}, "Sn 5s": {"electrons_per_atom": 1.4, "centre_eV": -7.81, "lower_mark_eV": -10.0, "upper_mark_eV": -2.6}, "Sn 5p": {"electrons_per_atom": 2.9, "centre_eV": -3.13, "lower_mark_eV": -6.3, "upper_mark_eV": -0.7}}, "states_at_the_fermi_level_per_eV_per_atom": 0.42, "mean_states_per_eV_per_atom_in_ranges_from_the_fermi_level": {"−1.5 to 0 eV": 0.53, "−0.3 to 0 eV": 0.4, "0 to 0.3 eV": 0.38, "0 to 1.5 eV": 0.35}, "shares_at_the_fermi_level_percent": {"Sn 5p": 34, "La 5d": 31, "Pt 5d": 10, "La 4f": 6, "Cu 3d": 5, "Sn 5s": 4, "the rest": 10}, "states_at_the_fermi_level_per_eV_per_atom_of_its_element": {"La 5d": 0.64, "La 4f": 0.12, "Pt 5d": 0.21, "Cu 3d": 0.1, "Sn 5s": 0.046, "Sn 5p": 0.36}}, "structure": {"cell": {"a": 4.535, "b": 4.514, "c": 10.821, "beta": 90.84}, "sites": [["La", "2e", 0.2386, 0.25, 0.2407], ["Pt", "2e", 0.2524, 0.25, 0.633], ["Cu", "2e", 0.7888, 0.25, 1.0001], ["Sn", "2e", 0.279, 0.25, 0.8779], ["Sn", "2e", 0.7487, 0.25, 0.5004]], "relaxed_in": "r²SCAN", "starting_structure": "a calculated one from the Open Quantum Materials Database"}, "ground_state": {"method": "r²SCAN", "program": "our DFT code", "energy_above_hull_meV_per_atom": 1, "magnetic_order": "none"}, "notes_on_the_results": {"notes": ["Within 1.5 eV of the Fermi level the density of states, per eV and atom and averaged over about 0.1 eV, is highest (0.66) at −0.95 eV. Within 1.5 eV of the Fermi level it is lowest (0.27) at +0.90 eV."]}, "run_times": {"this_property": ["Our DFT code, r²SCAN single point with density of states (10 atoms, 256 k-points, 1,350-point k-mesh for the density of states): 38 s on 16 vCPUs (AMD EPYC)."]}}